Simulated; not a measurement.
{"formula": "Eu5Cr2O12", "space_group": "C2/m", "property": "magnetic ground state among collinear orders", "method": {"name": "r²SCAN", "program": "dft", "known_error": "On oxides and halides that come out as metals without a U in our tests, it told rightly whether a magnet has a net moment or is an antiferromagnet in 25 of 44, and gave moments to 32 of 38 that have no magnetic order. Its competing phases and elements may have used any of our builds. Put on one zero, their energies agreed within 0.13 meV per atom in nine of ten, but about one magnetic run in fifty ended in another state."}, "notes": ["The moments are spins alone, and a site's is that within a sphere whose radius is about 0.4 of its atom's shortest bond.", "A label such as Eu1 counts that element's sites, in the structure's order.", "The polarisation is averaged over about 0.1 eV.", "r²SCAN can make the volume of a compound of divalent Eu 5% too small. It also binds trivalent Eu too weakly, by about 0.6 eV for each Eu atom beyond its usual error, in our test against measurement.", "r²SCAN can give a metal moments that are too large, or that the real one lacks, and can choose the wrong order."], "caution": "Some of these results are doubtful; see the notes after them.", "values": {"magnetic_order": "ferromagnetic", "kind_of_order_is_decided_in_this_method": true, "net_moment_μB_per_formula_unit": 33.0, "magnetisation_T": 1.52, "site_moments_μB": {"Eu1": 6.01, "Eu2": 5.96, "Eu3": 5.99, "Cr": 1.37, "O1": -0.06, "O3": -0.13, "O4": -0.13}, "spin_polarisation_at_fermi_level_percent": 100, "whole_band_gap_of_the_insulating_spin_eV": 2.78, "list_of_orders": [{"order": "parallel spins", "energy_meV_per_magnetic_atom": 0}, {"order": "spins opposed in none of the Cr–Cr pairs at 2.79 Å, none at 6.18 Å and all of the Eu1–Eu2 pairs at 3.66 Å", "energy_meV_per_magnetic_atom": 11.0}, {"order": "spins opposed in none of the Cr–Cr pairs at 2.79 Å, all at 6.18 Å and all of the Eu1–Eu2 pairs at 3.66 Å", "energy_meV_per_magnetic_atom": 13.9}, {"order": "spins opposed in all of the Cr–Cr pairs at 2.79 Å, half at 6.18 Å and none of the Eu1–Eu2 pairs at 3.66 Å", "energy_meV_per_magnetic_atom": 17.0}, {"order": "Cr opposed to Eu", "energy_meV_per_magnetic_atom": 43}]}, "structure": {"cell": {"a": 12.355, "b": 5.803, "c": 7.398, "beta": 107.33}, "sites": [["Eu", "2a", 0, 0, 0], ["Eu", "4i", 0.3102, 0, 0.1449], ["Eu", "4i", 0.311, 0, 0.6669], ["Cr", "4h", 0, 0.2403, 0.5], ["O", "4i", 0.0007, 0, 0.6691], ["O", "4i", 0.4998, 0, 0.6754], ["O", "8j", 0.1541, 0.2488, 0.0783], ["O", "8j", 0.1548, 0.261, 0.5763]], "relaxed_in": "r²SCAN", "starting_structure": "a guess, made by putting other elements into another crystal's structure, and relaxing or resizing it with learned potentials"}, "ground_state": {"method": "r²SCAN", "program": "dft", "energy_above_hull_meV_per_atom": 36}, "notes_on_the_results": {"notes": ["By their coarse meshes of k-points, the list's energies can be several meV off.", "Its Eu has a moment of about 6 μB, which marks it as trivalent, or nearly so. The real trivalent ion has no moment in its ground state, since its orbital moment, which is left out here, cancels its spin. r²SCAN also puts its one empty majority-spin 4f level at or just above the Fermi level, which closes any real gap or makes it far too narrow.", "This is the lowest state found from 45 collinear starts. The list's distances and energies, per Eu or Cr atom, are from rougher runs with fewer k-points, on the structure relaxed from parallel spins. With the full k-points, and relaxed only where that promised a gain, the best other state lies 11.0 meV per Eu or Cr atom higher. The list leaves out further states, from +18.3 up.", "It is a half-metal, with its gap in the minority spin. r²SCAN puts europium's filled 4f states too high, which often closes a gap, and then makes its magnetic order and spin polarisation unreliable. In that functional the crystal's electrons nearly fill whole bands, so the real one may well be a semiconductor."]}}